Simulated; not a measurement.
{"formula": "CaV2O6", "space_group": "C2/m", "property": "dielectric response", "method": {"name": "r²SCAN perturbation theory, at 0 K", "program": "dft", "known_error": "In our tests against measurements, in r²SCAN, electronic permittivities under 5, in transition metals' compounds, were typically 10% off (4 crystals), and static ones under 20 were 4% off (85, mostly measured at room temperature)."}, "notes": ["The indices and the reflectance, at normal incidence, hold well below the gap and above the vibrations, and the polarisability is by Clausius and Mossotti's relation. A single permittivity is a mean over directions, and the single index and the reflectance follow from the mean electronic permittivity. The principal indices are listed lowest first, and the birefringence is their spread.", "Tensors have x along a and y in the plane of a and b, and a Born tensor is that of the atom at its site's listed position, with a row for each direction of the field. An element's sites are numbered in the structure's order.", "The listed frequencies are harmonic, at Γ and transverse, with each degenerate set given once. Stability away from Γ wasn't calculated.", "The remaining notes are on the crystal's structure and ground state.", "In our tests on thirteen oxides of pentavalent V, the gap in r²SCAN was from 13% narrower than the measured one to 30% wider, and more often wider."], "caution": "The crystal's structure or ground state is in some doubt; see the notes after the results.", "structure": {"cell": {"a": 10.114, "b": 3.636, "c": 7.132, "beta": 103.49}, "sites": [["Ca", "2a", 0, 0, 0], ["V", "4i", 0.2363, 0, 0.6712], ["O", "4i", 0.0903, 0, 0.7284], ["O", "4i", 0.246, 0, 0.3964], ["O", "4i", 0.3601, 0, 0.8739]], "relaxed_in": "r²SCAN", "starting_structure": "a calculated one from the Materials Project"}, "values": {"static_permittivity": 11.3, "electronic_permittivity": 3.74, "ionic_permittivity": 7.51, "refractive_index": 1.93, "principal_refractive_indices": [1.825, 1.897, 2.072], "birefringence": 0.247, "reflectance_below_the_gap": 0.101, "electronic_polarisability_Å3_per_formula_unit": 14.5, "static_permittivity_tensor": [[7.52, 0, 0.47], [0, 17.4, 0], [0.47, 0, 8.8]], "electronic_permittivity_tensor": [[3.33, 0, 0], [0, 4.29, 0], [0, 0, 3.6]], "born_charges_e": [{"site": "Ca", "mean": 2.91, "tensor": [[3.14, 0, -0.56], [0, 2.43, 0], [0.53, 0, 3.16]]}, {"site": "V", "mean": 4.25, "tensor": [[3.32, 0, 0.36], [0, 5.83, 0], [-0.05, 0, 3.61]]}, {"site": "O1", "mean": -1.46, "tensor": [[-2.67, 0, 0.79], [0, -0.79, 0], [0.79, 0, -0.93]]}, {"site": "O2", "mean": -2.34, "tensor": [[-0.54, 0, 0.26], [0, -4.73, 0], [0.45, 0, -1.75]]}, {"site": "O3", "mean": -1.9, "tensor": [[-1.67, 0, -1.13], [0, -1.53, 0], [-1.45, 0, -2.51]]}], "infrared_active_frequencies_cm-1": [124, 158, 202, 246, 251, 340, 361, 392, 487, 604, 839, 960], "permittivity_that_each_adds": [0.48, 0.11, 1.17, 1.05, 0.65, 1.92, 0.1, 0.0, 1.31, 0.19, 0.33, 0.2], "other_optical_frequencies_cm-1": [113, 156, 162, 246, 253, 318, 339, 438, 553, 729, 894, 1001], "highest_polar_longitudinal_frequency_cm-1": 1051}, "measured": ["Measured: highest zone-centre phonon 958 cm⁻¹ (powder, Raman spectroscopy).", "Measured: static permittivity 10.2 (ceramic, microwave frequency).", "Measured: static permittivity 10.2 (monoclinic, ceramic, microwave frequency, 95.5% dense)."], "ground_state": {"method": "r²SCAN", "program": "dft", "energy_above_hull_meV_per_atom": 0, "magnetic_order": "none"}, "notes_on_the_results": {"notes": ["Of the 7.51 that the ions add to the mean permittivity, 1.92 comes from the vibration at 340 cm⁻¹ (kinetic energy 73% O and 21% Ca), 1.31 from that at 487 cm⁻¹ (91% O) and 1.17 from that at 202 cm⁻¹ (78% Ca and 17% O). The lowest vibration that adds 0.1 or more is at 124 cm⁻¹ (81% O and 16% Ca), and adds 0.48. The polar vibrations' mean frequency, weighted by what each adds and taken over inverse squares, is 254 cm⁻¹.", "The lowest optical vibration's kinetic energy is 64% O and 36% V, and the highest one's 79% O and 21% V.", "The structure's symmetry forbids piezoelectricity.", "The remaining notes are on the crystal's structure and ground state.", "Only estimates put some other structures of this formula higher, so one may still be lower. They rest partly on a stored DFT result in the DFT code's r²SCAN, and partly on a structure that a learned potential relaxed, and DFT didn't."]}, "run_times": {"this_property": ["r²SCAN DFPT Γ-point phonons, permittivity and Born charges with their ground state (9 atoms, 100 k-points): 96 s on 16 vCPUs (AMD EPYC)."]}}